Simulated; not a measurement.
{"formula": "Ba2BiSbO6", "space_group": "Fm-3m", "property": "effective masses", "method": {"name": "r²SCAN without spin–orbit coupling or phonons, as the bare bands' conductivity masses, averaged over each edge's carriers at 300 K", "program": "The DFT code and BoltzTraP2 26.3.1", "known_error": "Without spin–orbit coupling, masses in compounds of Tl, Pb, Bi, Po or At can be far off, and in our tests on two lead chalcogenides were about four times the measured ones or more."}, "notes": ["The distance to the next band is the least at one k-point, among the states within 0.1 eV of the edge.", "Spin–orbit coupling on its heavy atoms can change the masses markedly.", "The remaining notes are on the crystal's structure and ground state.", "A measured crystal that otherwise matches it is reported with a distortion to a lower symmetry, which the calculated one lacks.", "A real form can lie above another if it is made at high pressure or temperature. DFT can also misrank two forms, as r²SCAN puts rutile above anatase, and hcp Co above bcc.", "With spin–orbit coupling a gap in r²SCAN is usually too narrow, so it needn't be nearer the real one than the gap without."], "caution": "The crystal's structure or ground state is in some doubt; see the notes after the results.", "structure": {"cell": {"a": 8.578}, "sites": [["Ba", "8c", 0.25, 0.25, 0.25], ["Bi", "4a", 0, 0, 0], ["Sb", "4b", 0.5, 0.5, 0.5], ["O", "24e", 0.2678, 0, 0]], "relaxed_in": "r²SCAN", "starting_structure": "a calculated one from the Materials Project"}, "values": {"electron_mass_mₑ": 0.34, "electron_density_of_states_mass_mₑ": 0.85, "effective_density_of_conduction_states_at_300_K_per_cm3": 2e+19, "conduction_bottom_at": "L", "distance_to_the_next_conduction_band_eV": 2.47, "hole_mass_mₑ": 0.68, "hole_density_of_states_mass_mₑ": 2.6, "effective_density_of_valence_states_at_300_K_per_cm3": 1.1e+20, "valence_top_at": "X", "distance_to_the_next_valence_band_eV": 1.23}, "ground_state": {"method": "r²SCAN", "program": "dft", "energy_above_hull_meV_per_atom": 7, "magnetic_order": "none"}, "notes_on_the_results": {"notes": ["The remaining notes are on the crystal's structure and ground state.", "The crystal lies 7 meV per atom above another structure of this formula, a measured one (COD 2100574) in space group R-3.", "Without spin–orbit coupling, a wide gap in r²SCAN of an oxide of Bi is typically within about 10% of the measured edge of absorption."]}, "run_times": {"this_property": ["r²SCAN single point with band energies, 2 runs (10 atoms, 4×4×4 k-mesh): 6 s (bands at 20 k-points) and 10 s (bands at 105 k-points) on 4 vCPUs (AMD EPYC).", "r²SCAN single point with band energies, 4 runs (10 atoms, 4×4×4 k-mesh): from 5 s (bands at 245 k-points) to 25 s (bands at 320 k-points) on 16 vCPUs, summing to 57 s.", "BoltzTraP2, band interpolation and Boltzmann transport (10 atoms, 2 bands, 518 irreducible k-points): 18 s on 4 vCPUs (AMD EPYC).", "Together these used 17 vCPU-minutes."]}}